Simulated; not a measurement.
{"formula": "CaMg2Au", "space_group": "Cmcm", "property": "Raman spectrum", "method": {"name": "harmonic modes at Γ, from force constants by perturbation theory in r²SCAN", "program": "The DFT code, with our own scripts for the modes and their symmetries", "known_error": "In our tests on 8 metals, half of 23 measured Raman lines were met within 2.1%, but three were 13 to 15% off."}, "notes": ["The lines' areas aren't calculated.", "The k-points can move a metal's low modes far: in our tests a denser mesh raised one by half in one metal, and made a large imaginary one real in another.", "The values leave out spin–orbit coupling."], "caution": "Some of these results are doubtful; see the notes after them.", "structure": {"cell": {"a": 4.343, "b": 10.653, "c": 8.259}, "sites": [["Ca", "4c", 0, 0.0566, 0.25], ["Mg", "8f", 0, 0.345, 0.0571], ["Au", "4c", 0, 0.7687, 0.25]], "relaxed_in": "r²SCAN", "starting_structure": "a calculated one from the Materials Cloud three-dimensional crystals database, as copied in the data set Massive Atomic Diversity"}, "values": {"lines_allowed_by_symmetry": 12, "strongest_line_cm-1": null, "strongest_line_percent_of_area": null, "strongest_line_efficiency_1e-9_per_cm_per_sr": null, "total_efficiency_1e-9_per_cm_per_sr": null, "lines": [{"frequency_cm-1": 57, "symmetry": "Ag", "kinetic_energy_and_motion": "Au 93%"}, {"frequency_cm-1": 71, "symmetry": "B1g", "kinetic_energy_and_motion": "Au 96%"}, {"frequency_cm-1": 82, "symmetry": "B3g", "kinetic_energy_and_motion": "Au 99%"}, {"frequency_cm-1": 126, "symmetry": "B3g", "kinetic_energy_and_motion": "Ca 94%"}, {"frequency_cm-1": 150, "symmetry": "B1g", "kinetic_energy_and_motion": "Ca 97%"}, {"frequency_cm-1": 152, "symmetry": "Ag", "kinetic_energy_and_motion": "Ca 65%, Mg 29%"}, {"frequency_cm-1": 186, "symmetry": "B3g", "kinetic_energy_and_motion": "Mg 95%"}, {"frequency_cm-1": 209, "symmetry": "Ag", "kinetic_energy_and_motion": "Mg 79%, Ca 21%"}, {"frequency_cm-1": 222, "symmetry": "B3g", "kinetic_energy_and_motion": "Mg 99%"}, {"frequency_cm-1": 234, "symmetry": "B2g", "kinetic_energy_and_motion": "Mg 100%"}, {"frequency_cm-1": 238, "symmetry": "B1g", "kinetic_energy_and_motion": "Mg 98%"}, {"frequency_cm-1": 251, "symmetry": "Ag", "kinetic_energy_and_motion": "Mg 91%"}], "optical_modes_by_where_symmetry_allows_them": {"Raman": "4Ag + 3B1g + B2g + 4B3g", "infrared": "3B1u + 3B2u + 2B3u", "neither Raman nor infrared": "Au"}}, "ground_state": {"method": "r²SCAN", "program": "dft", "energy_above_hull_meV_per_atom": 0, "magnetic_order": "none"}, "notes_on_the_results": {"notes": ["In r²SCAN the crystal has no gap, so any laser would be in resonance.", "A separate calculation of its harmonic spectrum, by frozen waves, found no imaginary mode at its own wavevectors."]}, "run_times": {"this_property": ["r²SCAN DFPT Γ-point phonons with their ground state (8 atoms, 480 k-points): 6.2 min on 16 vCPUs (AMD EPYC)."]}}